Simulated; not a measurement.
{"series": "Adatoms at a close-packed step of V(110)", "what_changes": "the adatom", "about": "These values are gathered from the members' own records, and the series may have further members that aren't given here. A pair of members is compared in the methods that have both. The methods disagree on it if two put it in opposite orders, each by more than any stated margin, and it's otherwise too close to tell if one is within that margin. Signs are counted likewise. A percentage is null where the mean size is within the margin. Agreement between methods doesn't show that they're right.", "quantities": [{"quantity": "barrier for hopping along the step's foot, in eV", "methods_and_checks": ["Plane-wave PAW in the DFT code. Sites and paths were searched on a learned potential that was corrected to each member's first method, and were converged in every semilocal one, while any hybrid's values are single points. The steps lie only four to six rows apart, and wider terraces weren't tried. That, the slab's thinness and its k-mesh can each move a small value by a large part of itself. A barrier for hopping is the highest saddle on the lowest route that was found from the adatom's lowest site to a copy of it, less that site's energy. Against 5 measured barriers along steps, r²SCAN+rVV10's median error is 35% (0.27 eV), and against 10 measured Ehrlich–Schwoebel barriers it is 0.15 eV (120% of their mean size), with 0.68 eV the worst. PBEsol's are 39% and 136%, and RPBE's 30% and 98%. Always guessing the median measured value would err by 18% and 0.05 eV (44%), so both miss our marks. It was noticed afterwards that one measured descent probably counts from a trap at the step's brink. Counted so, r²SCAN+rVV10's median error falls to 0.10 eV (85%), which still misses. Real steps have kinks, at which descent can be easier."], "members": [{"member": "Mg", "note": "Its own record lists a doubt.", "PBEsol": 0.087, "RPBE": 0.071}, {"member": "Al", "note": "Its own record lists a doubt.", "PBEsol": 0.249, "r²SCAN+rVV10": 0.257, "RPBE": 0.227}, {"member": "Ti", "note": "Its own record lists a doubt.", "PBEsol": 0.194, "r²SCAN+rVV10": 0.285, "RPBE": 0.198}, {"member": "V", "note": "Its own record lists a doubt.", "RPBE": 0.204}, {"member": "Cr", "note": "Its own record lists a doubt, and the adatom is only metastable on the surface.", "PBEsol": 0.204, "RPBE": 0.198}, {"member": "Mn", "note": "Its own record lists a doubt.", "PBEsol": 0.259, "RPBE": 0.214}, {"member": "Fe", "note": "Its own record lists a doubt, and the adatom is only metastable on the surface.", "PBEsol": 0.304, "r²SCAN+rVV10": 0.3, "RPBE": 0.27}, {"member": "Co", "note": "Its own record lists a doubt, and the adatom is only metastable on the surface.", "PBEsol": 0.339, "r²SCAN+rVV10": 0.284, "RPBE": 0.318}, {"member": "Ni", "note": "Its own record lists a doubt, and the adatom is only metastable on the surface.", "PBEsol": 0.358, "r²SCAN+rVV10": 0.36, "RPBE": 0.326}, {"member": "Cu", "note": "Its own record lists a doubt.", "PBEsol": 0.272, "RPBE": 0.222}, {"member": "Zn", "note": "Its own record lists a doubt.", "PBEsol": 0.19, "RPBE": 0.147}, {"member": "Zr", "note": "Its own record lists a doubt.", "RPBE": 0.232}, {"member": "Nb", "note": "Its own record lists a doubt.", "r²SCAN+rVV10": 0.327, "RPBE": 0.212}, {"member": "Mo", "note": "Its own record lists a doubt, and the adatom is only metastable on the surface.", "PBEsol": 0.231, "RPBE": 0.249}, {"member": "Ru", "note": "Its own record lists a doubt.", "PBEsol": 0.349, "RPBE": 0.361}, {"member": "Rh", "note": "Its own record lists a doubt, and the adatom is only metastable on the surface.", "PBEsol": 0.377, "r²SCAN+rVV10": 0.49, "RPBE": 0.38}, {"member": "Pd", "note": "Its own record lists a doubt.", "PBEsol": 0.365, "r²SCAN+rVV10": 0.377, "RPBE": 0.325}, {"member": "Ag", "note": "Its own record lists a doubt.", "PBEsol": 0.2, "r²SCAN+rVV10": 0.128, "RPBE": 0.157}, {"member": "In", "note": "Its own record lists a doubt.", "PBEsol": 0.169, "RPBE": 0.131}, {"member": "Sn", "note": "Its own record lists a doubt.", "PBEsol": 0.26, "r²SCAN+rVV10": 0.276, "RPBE": 0.207}, {"member": "Sb", "note": "Its own record lists a doubt.", "PBEsol": 0.431, "r²SCAN+rVV10": 0.455, "RPBE": 0.366}, {"member": "Hf", "note": "Its own record lists a doubt.", "PBEsol": 0.212, "RPBE": 0.246}, {"member": "Ta", "note": "Its own record lists a doubt, and the adatom is only metastable on the surface.", "PBEsol": 0.257}, {"member": "W", "note": "Its own record lists a doubt, and the adatom is only metastable on the surface.", "PBEsol": 0.325, "RPBE": 0.332}, {"member": "Ir", "note": "Its own record lists a doubt.", "PBEsol": 0.472, "r²SCAN+rVV10": 0.534, "RPBE": 0.471}, {"member": "Pt", "note": "Its own record lists a doubt.", "PBEsol": 0.458, "r²SCAN+rVV10": 0.484, "RPBE": 0.421}, {"member": "Au", "note": "Its own record lists a doubt.", "PBEsol": 0.32, "RPBE": 0.261}, {"member": "Bi", "note": "Its own record lists a doubt, and the adatom is only metastable on the surface.", "PBEsol": 0.356, "r²SCAN+rVV10": 0.382, "RPBE": 0.295}]}, {"quantity": "Ehrlich–Schwoebel barrier, by a hop, in eV", "methods_and_checks": ["Plane-wave PAW in the DFT code. Sites and paths were searched on a learned potential that was corrected to each member's first method, and were converged in every semilocal one, while any hybrid's values are single points. The steps lie only four to six rows apart, and wider terraces weren't tried. That, the slab's thinness and its k-mesh can each move a small value by a large part of itself. An Ehrlich–Schwoebel barrier is the descent's saddle less that of the terrace's hop. Against 5 measured barriers along steps, r²SCAN+rVV10's median error is 35% (0.27 eV), and against 10 measured Ehrlich–Schwoebel barriers it is 0.15 eV (120% of their mean size), with 0.68 eV the worst. PBEsol's are 39% and 136%, and RPBE's 30% and 98%. Always guessing the median measured value would err by 18% and 0.05 eV (44%), so both miss our marks. It was noticed afterwards that one measured descent probably counts from a trap at the step's brink. Counted so, r²SCAN+rVV10's median error falls to 0.10 eV (85%), which still misses. Real steps have kinks, at which descent can be easier."], "members": [{"member": "Mg", "note": "Its own record lists a doubt.", "PBEsol": 0.719, "r²SCAN+rVV10": 0.91, "RPBE": 0.694}, {"member": "Al", "note": "Its own record lists a doubt.", "PBEsol": 0.887, "r²SCAN+rVV10": 1.07, "RPBE": 0.867}, {"member": "Ti", "note": "Its own record lists a doubt.", "PBEsol": 1.124, "r²SCAN+rVV10": 1.547, "RPBE": 1.203}, {"member": "V", "note": "Its own record lists a doubt.", "PBEsol": 1.078, "RPBE": 1.291}, {"member": "Mn", "note": "Its own record lists a doubt.", "PBEsol": 0.995, "r²SCAN+rVV10": 1.067, "RPBE": 0.868}, {"member": "Fe", "note": "Its own record lists a doubt, and the adatom is only metastable on the surface.", "PBEsol": 1.122, "r²SCAN+rVV10": 1.366, "RPBE": 1.049}, {"member": "Co", "note": "Its own record lists a doubt, and the adatom is only metastable on the surface.", "PBEsol": 1.165, "r²SCAN+rVV10": 1.335, "RPBE": 1.092}, {"member": "Ni", "note": "Its own record lists a doubt, and the adatom is only metastable on the surface.", "PBEsol": 1.001, "r²SCAN+rVV10": 1.244, "RPBE": 0.94}, {"member": "Cu", "note": "Its own record lists a doubt.", "PBEsol": 0.692, "r²SCAN+rVV10": 0.905, "RPBE": 0.602}, {"member": "Zn", "note": "Its own record lists a doubt.", "PBEsol": 0.524, "r²SCAN+rVV10": 0.706, "RPBE": 0.433}, {"member": "Zr", "note": "Its own record lists a doubt.", "PBEsol": 1.257, "r²SCAN+rVV10": 1.637, "RPBE": 1.318}, {"member": "Nb", "note": "Its own record lists a doubt.", "PBEsol": 1.235, "RPBE": 1.362}, {"member": "Mo", "note": "Its own record lists a doubt, and the adatom is only metastable on the surface.", "PBEsol": 1.23, "r²SCAN+rVV10": 1.959, "RPBE": 1.308}, {"member": "Ru", "note": "Its own record lists a doubt.", "PBEsol": 1.31, "r²SCAN+rVV10": 1.832, "RPBE": 1.358}, {"member": "Rh", "note": "Its own record lists a doubt, and the adatom is only metastable on the surface.", "PBEsol": 1.212, "r²SCAN+rVV10": 1.483, "RPBE": 1.165}, {"member": "Pd", "note": "Its own record lists a doubt.", "PBEsol": 0.929, "r²SCAN+rVV10": 1.111, "RPBE": 0.847}, {"member": "Ag", "note": "Its own record lists a doubt.", "PBEsol": 0.596, "r²SCAN+rVV10": 0.834, "RPBE": 0.507}, {"member": "In", "note": "Its own record lists a doubt.", "PBEsol": 0.609, "r²SCAN+rVV10": 0.801, "RPBE": 0.591}, {"member": "Sn", "note": "Its own record lists a doubt.", "PBEsol": 0.884, "RPBE": 0.854}, {"member": "Sb", "note": "Its own record lists a doubt.", "PBEsol": 0.985, "r²SCAN+rVV10": 1.057, "RPBE": 0.896}, {"member": "Hf", "note": "Its own record lists a doubt.", "PBEsol": 1.336, "RPBE": 1.441}, {"member": "Ta", "note": "Its own record lists a doubt, and the adatom is only metastable on the surface.", "PBEsol": 1.393, "RPBE": 1.5}, {"member": "W", "note": "Its own record lists a doubt, and the adatom is only metastable on the surface.", "PBEsol": 1.487, "r²SCAN+rVV10": 2.154, "RPBE": 1.578}, {"member": "Ir", "note": "Its own record lists a doubt.", "PBEsol": 1.411, "RPBE": 1.383}, {"member": "Pt", "note": "Its own record lists a doubt.", "PBEsol": 1.01, "r²SCAN+rVV10": 1.151, "RPBE": 0.875}, {"member": "Au", "note": "Its own record lists a doubt.", "PBEsol": 0.465, "RPBE": 0.342}, {"member": "Bi", "note": "Its own record lists a doubt, and the adatom is only metastable on the surface.", "PBEsol": 0.938, "r²SCAN+rVV10": 0.997, "RPBE": 0.853}], "agreement": {"margin": 0.02, "all methods": {"on_each_member's_sign": {"agree": 27, "disagree": 0}, "on_each_pair's_order": {"agree": 312, "disagree": 16, "too_close_to_tell": 23}}, "RPBE against PBEsol": {"on_each_member's_sign": {"agree": 27, "disagree": 0}, "on_each_pair's_order": {"agree": 318, "disagree": 9, "too_close_to_tell": 24}, "mean_difference": -0.014, "mean_absolute_difference_as_percent_of_the_mean_size": 8.0, "mean_absolute_difference_in_changes_between_members_as_percent_of_their_mean_size": 31.7}, "r²SCAN+rVV10 against PBEsol": {"on_each_member's_sign": {"agree": 20, "disagree": 0}, "on_each_pair's_order": {"agree": 170, "disagree": 8, "too_close_to_tell": 12}, "mean_difference": 0.269, "mean_absolute_difference_as_percent_of_the_mean_size": 27.2, "mean_absolute_difference_in_changes_between_members_as_percent_of_their_mean_size": 64.9}}}, {"quantity": "Ehrlich–Schwoebel barrier, by exchange, in eV", "methods_and_checks": ["Plane-wave PAW in the DFT code. Sites and paths were searched on a learned potential that was corrected to each member's first method, and were converged in every semilocal one, while any hybrid's values are single points. The steps lie only four to six rows apart, and wider terraces weren't tried. That, the slab's thinness and its k-mesh can each move a small value by a large part of itself. An Ehrlich–Schwoebel barrier is the descent's saddle less that of the terrace's hop. Against 5 measured barriers along steps, r²SCAN+rVV10's median error is 35% (0.27 eV), and against 10 measured Ehrlich–Schwoebel barriers it is 0.15 eV (120% of their mean size), with 0.68 eV the worst. PBEsol's are 39% and 136%, and RPBE's 30% and 98%. Always guessing the median measured value would err by 18% and 0.05 eV (44%), so both miss our marks. It was noticed afterwards that one measured descent probably counts from a trap at the step's brink. Counted so, r²SCAN+rVV10's median error falls to 0.10 eV (85%), which still misses. Real steps have kinks, at which descent can be easier."], "members": [{"member": "Mg", "note": "Its own record lists a doubt.", "PBEsol": 0.911, "r²SCAN+rVV10": 0.784, "RPBE": 0.738}, {"member": "Al", "note": "Its own record lists a doubt.", "PBEsol": 0.044, "RPBE": 0.033}, {"member": "Ti", "note": "Its own record lists a doubt.", "PBEsol": 0.348, "r²SCAN+rVV10": 0.723, "RPBE": 0.422}, {"member": "V", "note": "Its own record lists a doubt.", "PBEsol": 0.07, "RPBE": 0.355}, {"member": "Cr", "note": "Its own record lists a doubt, and the adatom is only metastable on the surface.", "PBEsol": -0.048, "RPBE": 0.451}, {"member": "Mn", "note": "Its own record lists a doubt.", "PBEsol": -0.043, "r²SCAN+rVV10": 0.517, "RPBE": 0.394}, {"member": "Fe", "note": "Its own record lists a doubt, and the adatom is only metastable on the surface.", "PBEsol": -0.073, "r²SCAN+rVV10": 0.406, "RPBE": 0.087}, {"member": "Co", "note": "Its own record lists a doubt, and the adatom is only metastable on the surface.", "PBEsol": 0.002, "r²SCAN+rVV10": 0.384, "RPBE": 0.15}, {"member": "Ni", "note": "Its own record lists a doubt, and the adatom is only metastable on the surface.", "PBEsol": 0.131, "RPBE": 0.237}, {"member": "Cu", "note": "Its own record lists a doubt.", "PBEsol": 0.424}, {"member": "Zn", "note": "Its own record lists a doubt.", "PBEsol": 0.484, "r²SCAN+rVV10": 0.418, "RPBE": 0.505}, {"member": "Zr", "note": "Its own record lists a doubt.", "PBEsol": 0.394, "r²SCAN+rVV10": 0.66, "RPBE": 0.433}, {"member": "Nb", "note": "Its own record lists a doubt.", "PBEsol": -0.018, "RPBE": 0.1}, {"member": "Mo", "note": "Its own record lists a doubt, and the adatom is only metastable on the surface.", "PBEsol": -0.199, "r²SCAN+rVV10": 0.213, "RPBE": -0.078}, {"member": "Ru", "note": "Its own record lists a doubt.", "PBEsol": 0.05, "r²SCAN+rVV10": 0.276, "RPBE": 0.171}, {"member": "Rh", "note": "Its own record lists a doubt, and the adatom is only metastable on the surface.", "PBEsol": 0.151, "r²SCAN+rVV10": 0.223, "RPBE": 0.253}, {"member": "Pd", "note": "Its own record lists a doubt.", "PBEsol": 0.27, "r²SCAN+rVV10": 0.054, "RPBE": 0.227}, {"member": "Ag", "note": "Its own record lists a doubt.", "PBEsol": 0.564, "RPBE": 0.502}, {"member": "In", "note": "Its own record lists a doubt.", "PBEsol": 0.344, "r²SCAN+rVV10": 0.425, "RPBE": 0.463}, {"member": "Sn", "note": "Its own record lists a doubt.", "PBEsol": 0.121, "RPBE": 0.213}, {"member": "Sb", "note": "Its own record lists a doubt.", "PBEsol": 0.141, "r²SCAN+rVV10": 0.043, "RPBE": 0.145}, {"member": "Hf", "note": "Its own record lists a doubt.", "PBEsol": 0.322, "RPBE": 0.353}, {"member": "Ta", "note": "Its own record lists a doubt, and the adatom is only metastable on the surface.", "PBEsol": -0.105, "RPBE": 0.0}, {"member": "W", "note": "Its own record lists a doubt, and the adatom is only metastable on the surface.", "PBEsol": -0.332, "r²SCAN+rVV10": 0.072, "RPBE": -0.207}, {"member": "Ir", "note": "Its own record lists a doubt.", "PBEsol": 0.003, "RPBE": 0.118}, {"member": "Pt", "note": "Its own record lists a doubt.", "PBEsol": 0.056, "r²SCAN+rVV10": -0.029, "RPBE": 0.073}, {"member": "Au", "note": "Its own record lists a doubt.", "PBEsol": 0.259, "RPBE": 0.243}, {"member": "Bi", "note": "Its own record lists a doubt, and the adatom is only metastable on the surface.", "PBEsol": 0.324, "r²SCAN+rVV10": 0.181, "RPBE": 0.309}]}, {"quantity": "energy at the step's foot, from the terrace, in eV", "methods_and_checks": ["Plane-wave PAW in the DFT code. Sites and paths were searched on a learned potential that was corrected to each member's first method, and were converged in every semilocal one, while any hybrid's values are single points. The steps lie only four to six rows apart, and wider terraces weren't tried. That, the slab's thinness and its k-mesh can each move a small value by a large part of itself. It is negative where the step's foot binds the adatom more strongly than the terrace does. It wasn't checked against measurements."], "members": [{"member": "Mg", "note": "Its own record lists a doubt.", "PBEsol": -0.404, "RPBE": -0.278}, {"member": "Al", "note": "Its own record lists a doubt.", "PBEsol": -0.954, "r²SCAN+rVV10": -0.56, "RPBE": -0.784}, {"member": "Ti", "note": "Its own record lists a doubt.", "PBEsol": -0.857, "r²SCAN+rVV10": -0.531, "RPBE": -0.706}, {"member": "V", "note": "Its own record lists a doubt.", "PBEsol": -0.887, "RPBE": -0.585}, {"member": "Cr", "note": "Its own record lists a doubt, and the adatom is only metastable on the surface.", "PBEsol": -0.801, "r²SCAN+rVV10": -0.338, "RPBE": -0.444}, {"member": "Mn", "note": "Its own record lists a doubt.", "PBEsol": -0.797, "r²SCAN+rVV10": -0.321, "RPBE": -0.437}, {"member": "Fe", "note": "Its own record lists a doubt, and the adatom is only metastable on the surface.", "PBEsol": -0.705, "r²SCAN+rVV10": -0.478, "RPBE": -0.505}, {"member": "Co", "note": "Its own record lists a doubt, and the adatom is only metastable on the surface.", "PBEsol": -0.63, "r²SCAN+rVV10": -0.369, "RPBE": -0.434}, {"member": "Ni", "note": "Its own record lists a doubt, and the adatom is only metastable on the surface.", "PBEsol": -0.552, "r²SCAN+rVV10": -0.398, "RPBE": -0.373}, {"member": "Cu", "note": "Its own record lists a doubt.", "PBEsol": -0.437, "RPBE": -0.262}, {"member": "Zn", "note": "Its own record lists a doubt.", "PBEsol": -0.492, "r²SCAN+rVV10": -0.146, "RPBE": -0.283}, {"member": "Zr", "note": "Its own record lists a doubt.", "PBEsol": -1.029, "r²SCAN+rVV10": -0.649, "RPBE": -0.854}, {"member": "Nb", "note": "Its own record lists a doubt.", "PBEsol": -1.178, "RPBE": -0.967}, {"member": "Mo", "note": "Its own record lists a doubt, and the adatom is only metastable on the surface.", "PBEsol": -1.095, "r²SCAN+rVV10": -0.688, "RPBE": -0.87}, {"member": "Ru", "note": "Its own record lists a doubt.", "PBEsol": -0.788, "r²SCAN+rVV10": -0.5, "RPBE": -0.537}, {"member": "Rh", "note": "Its own record lists a doubt, and the adatom is only metastable on the surface.", "PBEsol": -0.655, "r²SCAN+rVV10": -0.449, "RPBE": -0.441}, {"member": "Pd", "note": "Its own record lists a doubt.", "PBEsol": -0.519, "r²SCAN+rVV10": -0.389}, {"member": "Ag", "note": "Its own record lists a doubt.", "PBEsol": -0.313, "RPBE": -0.143}, {"member": "In", "note": "Its own record lists a doubt.", "PBEsol": -0.728, "RPBE": -0.47}, {"member": "Sn", "note": "Its own record lists a doubt.", "PBEsol": -0.943, "RPBE": -0.696}, {"member": "Sb", "note": "Its own record lists a doubt.", "PBEsol": -0.881, "r²SCAN+rVV10": -0.56, "RPBE": -0.641}, {"member": "Hf", "note": "Its own record lists a doubt.", "PBEsol": -1.099, "RPBE": -0.909}, {"member": "Ta", "note": "Its own record lists a doubt, and the adatom is only metastable on the surface.", "PBEsol": -1.293, "RPBE": -1.07}, {"member": "W", "note": "Its own record lists a doubt, and the adatom is only metastable on the surface.", "PBEsol": -1.246, "r²SCAN+rVV10": -0.81, "RPBE": -0.991}, {"member": "Ir", "note": "Its own record lists a doubt.", "PBEsol": -0.753, "RPBE": -0.489}, {"member": "Pt", "note": "Its own record lists a doubt.", "PBEsol": -0.591, "r²SCAN+rVV10": -0.395, "RPBE": -0.361}, {"member": "Au", "note": "Its own record lists a doubt.", "PBEsol": -0.382, "RPBE": -0.168}, {"member": "Bi", "note": "Its own record lists a doubt, and the adatom is only metastable on the surface.", "PBEsol": -0.758, "r²SCAN+rVV10": -0.471, "RPBE": -0.524}]}, {"quantity": "adsorption energy at the step's foot, in eV", "methods_and_checks": ["Plane-wave PAW in the DFT code. Sites and paths were searched on a learned potential that was corrected to each member's first method, and were converged in every semilocal one, while any hybrid's values are single points. The steps lie only four to six rows apart, and wider terraces weren't tried. That, the slab's thinness and its k-mesh can each move a small value by a large part of itself. An adsorption energy is from the clean slab and the free atom, and is negative where the atom binds. Against 26 measured adsorption energies of metal atoms, nearly all on metals, r²SCAN+rVV10's median error is 26% (0.53 eV; always guessing the measured median gives 15%), and it binds too strongly in 21. That misses our mark of 10%."], "members": [{"member": "Mg", "note": "Its own record lists a doubt.", "PBEsol": -2.522, "r²SCAN+rVV10": -2.484, "RPBE": -1.944}, {"member": "Al", "note": "Its own record lists a doubt.", "PBEsol": -4.717, "r²SCAN+rVV10": -4.413, "RPBE": -3.961}, {"member": "Ti", "note": "Its own record lists a doubt.", "PBEsol": -6.145, "r²SCAN+rVV10": -5.03, "RPBE": -5.06}, {"member": "V", "note": "Its own record lists a doubt.", "PBEsol": -5.718, "r²SCAN+rVV10": -4.74, "RPBE": -4.649}, {"member": "Cr", "note": "Its own record lists a doubt, and the adatom is only metastable on the surface.", "PBEsol": -4.202, "r²SCAN+rVV10": -3.523, "RPBE": -3.239}, {"member": "Mn", "note": "Its own record lists a doubt.", "PBEsol": -4.447, "r²SCAN+rVV10": -3.654, "RPBE": -3.347}, {"member": "Fe", "note": "Its own record lists a doubt, and the adatom is only metastable on the surface.", "PBEsol": -5.705, "r²SCAN+rVV10": -4.603, "RPBE": -4.338}, {"member": "Co", "note": "Its own record lists a doubt, and the adatom is only metastable on the surface.", "PBEsol": -6.054, "r²SCAN+rVV10": -4.739, "RPBE": -4.631}, {"member": "Ni", "note": "Its own record lists a doubt, and the adatom is only metastable on the surface.", "PBEsol": -5.925, "r²SCAN+rVV10": -5.063, "RPBE": -4.711}, {"member": "Cu", "note": "Its own record lists a doubt.", "PBEsol": -4.302, "r²SCAN+rVV10": -4.161, "RPBE": -3.397}, {"member": "Zn", "note": "Its own record lists a doubt.", "PBEsol": -2.256, "r²SCAN+rVV10": -2.083, "RPBE": -1.438}, {"member": "Zr", "note": "Its own record lists a doubt.", "PBEsol": -7.301, "r²SCAN+rVV10": -6.218, "RPBE": -6.079}, {"member": "Nb", "note": "Its own record lists a doubt.", "PBEsol": -7.559, "r²SCAN+rVV10": -6.376, "RPBE": -6.259}, {"member": "Mo", "note": "Its own record lists a doubt, and the adatom is only metastable on the surface.", "PBEsol": -6.806, "r²SCAN+rVV10": -5.341, "RPBE": -5.42}, {"member": "Ru", "note": "Its own record lists a doubt.", "PBEsol": -8.33, "r²SCAN+rVV10": -7.1, "RPBE": -6.739}, {"member": "Rh", "note": "Its own record lists a doubt, and the adatom is only metastable on the surface.", "PBEsol": -7.808, "r²SCAN+rVV10": -6.832, "RPBE": -6.328}, {"member": "Pd", "note": "Its own record lists a doubt.", "PBEsol": -5.651, "r²SCAN+rVV10": -5.5, "RPBE": -4.458}, {"member": "Ag", "note": "Its own record lists a doubt.", "PBEsol": -3.565, "r²SCAN+rVV10": -3.443, "RPBE": -2.643}, {"member": "In", "note": "Its own record lists a doubt.", "PBEsol": -3.867, "r²SCAN+rVV10": -3.561, "RPBE": -2.951}, {"member": "Sn", "note": "Its own record lists a doubt.", "PBEsol": -5.317, "r²SCAN+rVV10": -4.961, "RPBE": -4.33}, {"member": "Sb", "note": "Its own record lists a doubt.", "PBEsol": -5.602, "r²SCAN+rVV10": -5.174, "RPBE": -4.562}, {"member": "Hf", "note": "Its own record lists a doubt.", "PBEsol": -7.302, "r²SCAN+rVV10": -6.582, "RPBE": -6.05}, {"member": "Ta", "note": "Its own record lists a doubt, and the adatom is only metastable on the surface.", "PBEsol": -8.456, "r²SCAN+rVV10": -7.485, "RPBE": -7.007}, {"member": "W", "note": "Its own record lists a doubt, and the adatom is only metastable on the surface.", "PBEsol": -8.269, "r²SCAN+rVV10": -7.023, "RPBE": -6.84}, {"member": "Ir", "note": "Its own record lists a doubt.", "PBEsol": -9.441, "r²SCAN+rVV10": -8.533, "RPBE": -7.827}, {"member": "Pt", "note": "Its own record lists a doubt.", "PBEsol": -8.013, "r²SCAN+rVV10": -7.615, "RPBE": -6.639}, {"member": "Au", "note": "Its own record lists a doubt.", "PBEsol": -4.859, "r²SCAN+rVV10": -4.727, "RPBE": -3.745}, {"member": "Bi", "note": "Its own record lists a doubt, and the adatom is only metastable on the surface.", "PBEsol": -5.128, "r²SCAN+rVV10": -4.63, "RPBE": -4.103}], "agreement": {"margin": 0.02, "all methods": {"on_each_member's_sign": {"agree": 28, "disagree": 0}, "on_each_pair's_order": {"agree": 345, "disagree": 29, "too_close_to_tell": 4}}, "r²SCAN+rVV10 against PBEsol": {"on_each_member's_sign": {"agree": 28, "disagree": 0}, "on_each_pair's_order": {"agree": 348, "disagree": 25, "too_close_to_tell": 5}, "mean_difference": 0.703, "mean_absolute_difference_as_percent_of_the_mean_size": 11.9, "mean_absolute_difference_in_changes_between_members_as_percent_of_their_mean_size": 23.9}, "RPBE against PBEsol": {"on_each_member's_sign": {"agree": 28, "disagree": 0}, "on_each_pair's_order": {"agree": 367, "disagree": 7, "too_close_to_tell": 4}, "mean_difference": 1.16, "mean_absolute_difference_as_percent_of_the_mean_size": 19.7, "mean_absolute_difference_in_changes_between_members_as_percent_of_their_mean_size": 14.1}}}]}